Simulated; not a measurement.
{"formula": "Mg4Pt5Sb4", "space_group": "R3m", "property": "Mössbauer parameters", "of": {"nucleus": "121Sb"}, "method": {"name": "r²SCAN", "program": "dft", "known_error": "In our tests its isomer shifts missed 16 measured ones by 0.5 mm/s on average, and its quadrupole couplings missed 83 measured ones of various elements, three of them Sb's, by 10% in the median."}, "notes": ["The parameters are for atoms at rest. Velocities are for the γ ray of 37.13 keV. The coupling is eQVzz, for the ground level's tabulated quadrupole moment Q of −543 mb (Stone, IAEA, INDC(NDS)-0833, 2021). A site's number counts its element's sites in the structure's order.", "The isomer shift is against InSb, from the density at the nucleus by a straight line that is fitted to the measured shifts of 16 sites. In our tests that line put InSb itself at +0.47 mm/s, and not at zero. How well it ranks similar crystals hasn't been tested.", "Spin–orbit coupling is left out, which can move the gradients at and beside Pt and Sb. In our tests it moved some heavy elements' by next to nothing, and Bi's in Bi₂Se₃ by over half."], "caution": "Some of these results are doubtful; see the notes after them.", "values": {"sites": {"Sb1": {"isomer_shift_mm_per_s": 1.18, "quadrupole_coupling_mm_per_s": 0.35, "Vzz_1e21_V_per_m2": -0.8, "asymmetry": 0, "Vzz_axis": "along c (towards a neighbouring Pt)"}, "Sb2": {"isomer_shift_mm_per_s": 1.1, "quadrupole_coupling_mm_per_s": -3.15, "Vzz_1e21_V_per_m2": 7.18, "asymmetry": 0, "Vzz_axis": "along c (towards a neighbouring Pt)"}, "Sb3": {"isomer_shift_mm_per_s": -0.04, "quadrupole_coupling_mm_per_s": 0.67, "Vzz_1e21_V_per_m2": -1.53, "asymmetry": 0, "Vzz_axis": "along c (towards a neighbouring Pt)"}, "Sb4": {"isomer_shift_mm_per_s": 0.42, "quadrupole_coupling_mm_per_s": 1.18, "Vzz_1e21_V_per_m2": -2.69, "asymmetry": 0, "Vzz_axis": "along c (towards a neighbouring Pt)"}}, "mean_isomer_shift_mm_per_s": 0.66}, "structure": {"cell": {"a": 4.497, "c": 44.091}, "sites": [["Mg", "3a", 0, 0, 0], ["Mg", "3a", 0, 0, 0.2449], ["Mg", "3a", 0, 0, 0.4954], ["Mg", "3a", 0, 0, 0.747], ["Pt", "3a", 0, 0, 0.0604], ["Pt", "3a", 0, 0, 0.3133], ["Pt", "3a", 0, 0, 0.5588], ["Pt", "3a", 0, 0, 0.8083], ["Pt", "3a", 0, 0, 0.9327], ["Sb", "3a", 0, 0, 0.1222], ["Sb", "3a", 0, 0, 0.374], ["Sb", "3a", 0, 0, 0.6236], ["Sb", "3a", 0, 0, 0.8694]], "relaxed_in": "r²SCAN", "starting_structure": "a calculated one from the Open Quantum Materials Database"}, "ground_state": {"method": "r²SCAN", "program": "dft", "energy_above_hull_meV_per_atom": 73, "magnetic_order": "none"}, "notes_on_the_results": {"notes": ["At Sb1, a coarser mesh of k-points changes the quadrupole coupling by 0.08 mm/s.", "By Löwdin's projections, Sb2's valence shell holds 1.73 s and 3.87 p electrons, of which the p orbital along the axis of Vzz holds 1.22 electrons, and the two across it 1.33 each on average; Sb3's valence shell holds 1.75 s and 3.67 p electrons, of which the p orbital along the axis of Vzz holds 1.24 electrons, and the two across it 1.21 each on average; Sb4's valence shell holds 1.75 s and 3.76 p electrons, of which the p orbital along the axis of Vzz holds 1.25 electrons, and the two across it 1.25 each on average. These counts move charge from anions to cations, so they compare only between sites with like neighbours, and to about 0.03 electron. In our tests an imbalance of under 0.2 electron followed the gradient poorly. In a few test crystals an s electron was worth about −19 mm/s of shift, and a p electron +1."]}, "run_times": {"this_property": ["r²SCAN single point with electric field gradients, 2 runs (13 atoms): 11 s (432 k-points) and 28 s (784 k-points) on 16 vCPUs (Intel Xeon).", "r²SCAN single point (13 atoms, 432 k-points): 19 s on 16 vCPUs (Intel Xeon).", "Together these used 15 vCPU-minutes."]}}